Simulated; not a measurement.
{"formula": "LaCrSbO6", "space_group": "Cc", "property": "infrared spectrum", "method": {"name": "r²SCAN+U (U = 1 eV on Cr), from the harmonic vibrations at Γ and the Born charges, with those charges from Berry phases, and with the electronic permittivity in HSE06", "program": "dft", "known_error": "In our tests of r²SCAN on 200 measured infrared and Raman lines of 41 crystals, half of the frequencies were within 1.6% and nine in ten within 7%, soft ones worst, but no intensity was compared with a measurement; none of those tests was on a magnet."}, "notes": ["In our tests HSE06's electronic permittivity was 5% below the measured one in MnO, and 7 to 25% below PBEsol+U's in four oxides.", "By symmetry, the optical modes are 25A′ + 26A″, seen in both Raman and infrared spectra.", "Only a few kinds of bond are examined in naming a mode's motion, so it may also stretch others.", "The lines are at their harmonic, transverse frequencies. Stability away from Γ wasn't calculated. Intensities are areas, averaged over directions and for a mole of the formula as it's written. A relative one has the largest as 100. Brackets give the direction of the field that is absorbed. Only the main shares of the kinetic energy are given.", "The values leave out spin–orbit coupling.", "The remaining notes are on the crystal's structure and ground state.", "In our tests on oxides, the gap in r²SCAN with a U missed measured ones by 0.5 eV on average, and was about as often too wide as too narrow.", "r²SCAN+U can choose the wrong magnetic order, or give one to a crystal that really has none.", "With a U, an order of the d orbitals can distort a crystal far more than it really does."], "caution": "Some of these results are doubtful; see the notes after them.", "structure": {"cell": {"a": 5.131, "b": 8.992, "c": 10.411, "beta": 90.74}, "sites": [["La", "4a", 0, 0.0049, 0], ["Cr", "4a", 0.0004, 0.3355, 0.2501], ["Sb", "4a", 0.0109, 0.3356, 0.75], ["O", "4a", 0.1355, 0.4978, 0.1439], ["O", "4a", 0.1896, 0.1875, 0.1474], ["O", "4a", 0.2118, 0.1878, 0.6447], ["O", "4a", 0.322, 0.3127, 0.3525], ["O", "4a", 0.3288, 0.3145, 0.8561], ["O", "4a", 0.3933, 0.0109, 0.8548]], "relaxed_in": "r²SCAN+U (U = 1 eV on Cr)", "starting_structure": "a calculated one from the Alexandria database"}, "values": {"infrared_active_lines": 51, "strongest_line_cm-1": 409, "its_intensity_km_per_mol": 1170, "total_intensity_km_per_mol": 8443, "highest_polar_longitudinal_frequency_cm-1": 743, "lines": [{"frequency_cm-1": 79, "symmetry": "A″ (∥ b)", "relative_intensity": 0, "raman_active": true, "kinetic_energy": "Sb 35%, La 26%, O 25%"}, {"frequency_cm-1": 81, "symmetry": "A′ (⊥ b)", "relative_intensity": 0, "raman_active": true, "kinetic_energy": "Sb 38%, O 25%, La 22%"}, {"frequency_cm-1": 93, "symmetry": "A″ (∥ b)", "relative_intensity": 0, "raman_active": true, "kinetic_energy": "La 72%"}, {"frequency_cm-1": 96, "symmetry": "A′ (⊥ b)", "relative_intensity": 0, "raman_active": true, "kinetic_energy": "La 77%"}, {"frequency_cm-1": 117, "symmetry": "A′ (⊥ b)", "relative_intensity": 19, "raman_active": true, "kinetic_energy": "La 66%, O 15%"}, {"frequency_cm-1": 120, "symmetry": "A″ (∥ b)", "relative_intensity": 14, "raman_active": true, "kinetic_energy": "La 58%, Sb 21%, O 15%"}, {"frequency_cm-1": 129, "symmetry": "A″ (∥ b)", "relative_intensity": 3, "raman_active": true, "kinetic_energy": "Sb 46%, O 34%"}, {"frequency_cm-1": 130, "symmetry": "A′ (⊥ b)", "relative_intensity": 22, "raman_active": true, "kinetic_energy": "La 52%, O 39%"}, {"frequency_cm-1": 161, "symmetry": "A″ (∥ b)", "relative_intensity": 15, "raman_active": true, "kinetic_energy": "O 52%, Cr 28%, Sb 20%"}, {"frequency_cm-1": 167, "symmetry": "A′ (⊥ b)", "relative_intensity": 7, "raman_active": true, "kinetic_energy": "Sb 38%, O 33%, Cr 26%"}, {"frequency_cm-1": 181, "symmetry": "A″ (∥ b)", "relative_intensity": 0, "raman_active": true, "kinetic_energy": "La 95%"}, {"frequency_cm-1": 192, "symmetry": "A″ (∥ b)", "relative_intensity": 1, "raman_active": true, "kinetic_energy": "O 67%, Cr 19%"}, {"frequency_cm-1": 194, "symmetry": "A′ (⊥ b)", "relative_intensity": 2, "raman_active": true, "kinetic_energy": "O 81%"}, {"frequency_cm-1": 218, "symmetry": "A′ (⊥ b)", "relative_intensity": 0, "raman_active": true, "kinetic_energy": "O 93%"}, {"frequency_cm-1": 218, "symmetry": "A″ (∥ b)", "relative_intensity": 0, "raman_active": true, "kinetic_energy": "O 93%"}, {"frequency_cm-1": 273, "symmetry": "A′ (⊥ b)", "relative_intensity": 16, "raman_active": true, "kinetic_energy": "O 72%, Cr 17%"}, {"frequency_cm-1": 285, "symmetry": "A″ (∥ b)", "relative_intensity": 22, "raman_active": true, "kinetic_energy": "O 76%, Sb 19%"}, {"frequency_cm-1": 288, "symmetry": "A″ (∥ b)", "relative_intensity": 5, "raman_active": true, "kinetic_energy": "O 94%"}, {"frequency_cm-1": 297, "symmetry": "A′ (⊥ b)", "relative_intensity": 24, "raman_active": true, "kinetic_energy": "O 75%, Sb 23%"}, {"frequency_cm-1": 310, "symmetry": "A″ (∥ b)", "relative_intensity": 17, "raman_active": true, "kinetic_energy": "O 80%"}, {"frequency_cm-1": 318, "symmetry": "A′ (⊥ b)", "relative_intensity": 14, "raman_active": true, "kinetic_energy": "O 81%, Sb 18%"}, {"frequency_cm-1": 321, "symmetry": "A′ (⊥ b)", "relative_intensity": 5, "raman_active": true, "kinetic_energy": "O 93%"}, {"frequency_cm-1": 325, "symmetry": "A″ (∥ b)", "relative_intensity": 6, "raman_active": true, "kinetic_energy": "O 75%, Sb 25%"}, {"frequency_cm-1": 362, "symmetry": "A′ (⊥ b)", "relative_intensity": 5, "raman_active": true, "kinetic_energy": "Cr 55%, O 32%"}, {"frequency_cm-1": 365, "symmetry": "A″ (∥ b)", "relative_intensity": 2, "raman_active": true, "kinetic_energy": "Cr 56%, O 26%, Sb 17%"}, {"frequency_cm-1": 367, "symmetry": "A′ (⊥ b)", "relative_intensity": 0, "raman_active": true, "kinetic_energy": "Cr 55%, O 23%, Sb 21%"}, {"frequency_cm-1": 370, "symmetry": "A″ (∥ b)", "relative_intensity": 0, "raman_active": true, "kinetic_energy": "Cr 57%, O 26%, Sb 17%"}, {"frequency_cm-1": 409, "symmetry": "A″ (∥ b)", "relative_intensity": 100, "raman_active": true, "kinetic_energy": "O 90%", "motion": "stretches Cr–O"}, {"frequency_cm-1": 416, "symmetry": "A′ (⊥ b)", "relative_intensity": 43, "raman_active": true, "kinetic_energy": "O 90%", "motion": "stretches Cr–O"}, {"frequency_cm-1": 463, "symmetry": "A′ (⊥ b)", "relative_intensity": 63, "raman_active": true, "kinetic_energy": "O 89%", "motion": "stretches Cr–O"}, {"frequency_cm-1": 467, "symmetry": "A″ (∥ b)", "relative_intensity": 8, "raman_active": true, "kinetic_energy": "O 93%", "motion": "stretches Cr–O"}, {"frequency_cm-1": 478, "symmetry": "A′ (⊥ b)", "relative_intensity": 39, "raman_active": true, "kinetic_energy": "O 74%, Cr 25%", "motion": "stretches Cr–O"}, {"frequency_cm-1": 487, "symmetry": "A″ (∥ b)", "relative_intensity": 50, "raman_active": true, "kinetic_energy": "O 83%, Cr 17%", "motion": "stretches Cr–O"}, {"frequency_cm-1": 493, "symmetry": "A′ (⊥ b)", "relative_intensity": 15, "raman_active": true, "kinetic_energy": "O 95%", "motion": "stretches Cr–O"}, {"frequency_cm-1": 498, "symmetry": "A″ (∥ b)", "relative_intensity": 0, "raman_active": true, "kinetic_energy": "O 95%", "motion": "stretches Cr–O"}, {"frequency_cm-1": 515, "symmetry": "A′ (⊥ b)", "relative_intensity": 44, "raman_active": true, "kinetic_energy": "O 89%", "motion": "stretches Sb–O"}, {"frequency_cm-1": 523, "symmetry": "A″ (∥ b)", "relative_intensity": 20, "raman_active": true, "kinetic_energy": "O 92%", "motion": "stretches Sb–O"}, {"frequency_cm-1": 534, "symmetry": "A″ (∥ b)", "relative_intensity": 0, "raman_active": true, "kinetic_energy": "O 93%", "motion": "stretches Sb–O"}, {"frequency_cm-1": 537, "symmetry": "A′ (⊥ b)", "relative_intensity": 0, "raman_active": true, "kinetic_energy": "O 95%", "motion": "stretches Sb–O"}, {"frequency_cm-1": 561, "symmetry": "A″ (∥ b)", "relative_intensity": 0, "raman_active": true, "kinetic_energy": "O 95%", "motion": "stretches Sb–O"}, {"frequency_cm-1": 562, "symmetry": "A′ (⊥ b)", "relative_intensity": 14, "raman_active": true, "kinetic_energy": "O 91%", "motion": "stretches Cr–O and Sb–O"}, {"frequency_cm-1": 594, "symmetry": "A′ (⊥ b)", "relative_intensity": 96, "raman_active": true, "kinetic_energy": "O 72%, Cr 17%", "motion": "stretches Sb–O and Cr–O"}, {"frequency_cm-1": 630, "symmetry": "A″ (∥ b)", "relative_intensity": 6, "raman_active": true, "kinetic_energy": "O 94%", "motion": "stretches Sb–O"}, {"frequency_cm-1": 634, "symmetry": "A′ (⊥ b)", "relative_intensity": 14, "raman_active": true, "kinetic_energy": "O 97%", "motion": "stretches Sb–O and Cr–O"}, {"frequency_cm-1": 637, "symmetry": "A″ (∥ b)", "relative_intensity": 1, "raman_active": true, "kinetic_energy": "O 97%"}, {"frequency_cm-1": 639, "symmetry": "A′ (⊥ b)", "relative_intensity": 1, "raman_active": true, "kinetic_energy": "O 94%", "motion": "stretches Sb–O"}, {"frequency_cm-1": 664, "symmetry": "A′ (⊥ b)", "relative_intensity": 3, "raman_active": true, "kinetic_energy": "O 96%", "motion": "stretches Sb–O"}, {"frequency_cm-1": 667, "symmetry": "A″ (∥ b)", "relative_intensity": 0, "raman_active": true, "kinetic_energy": "O 95%", "motion": "stretches Sb–O and Cr–O"}, {"frequency_cm-1": 691, "symmetry": "A″ (∥ b)", "relative_intensity": 0, "raman_active": true, "kinetic_energy": "O 98%", "motion": "stretches Sb–O"}, {"frequency_cm-1": 694, "symmetry": "A′ (⊥ b)", "relative_intensity": 0, "raman_active": true, "kinetic_energy": "O 100%", "motion": "stretches Sb–O"}, {"frequency_cm-1": 727, "symmetry": "A″ (∥ b)", "relative_intensity": 2, "raman_active": true, "kinetic_energy": "O 74%, Cr 17%", "motion": "stretches Cr–O and Sb–O"}]}, "ground_state": {"method": "r²SCAN+U", "program": "dft", "energy_above_hull_meV_per_atom": 22, "magnetic_order": "antiferromagnetic"}, "notes_on_the_results": {"notes": ["The second strongest line, at 594 cm⁻¹, is 96% as strong as the strongest, so a small error could make them change places.", "The Born charges, as means over directions and each element's atoms, are 4.64 for La, 4.22 for Cr, 4.58 for Sb and −2.24 for O. A line's dipole needn't follow from the mean Born charges, since their principal values run from 3.15 to 4.99 for Cr, from 2.82 to 5.58 for Sb and from −3.39 to −1.08 for O.", "The remaining notes are on the crystal's structure and ground state.", "The crystal's relaxation began in space group P-31c with 18 atoms in the primitive cell, and didn't keep that symmetry.", "Learned potentials relaxed some other structures of this formula and put them higher, and DFT didn't calculate them, so one may still be lower."]}, "run_times": {"this_property": ["r²SCAN+U finite-difference Γ-point phonons with their ground state (36 atoms, 54 k-points, spin-polarised): 39 min on 16 vCPUs (AMD EPYC).", "r²SCAN+U single point with Berry-phase polarisation, 55 runs (36 atoms, 160 k-points, spin-polarised): 83 s to 6.1 min each on 16 vCPUs, summing to 3.4 h.", "HSE06 single point (36 atoms, 20 k-points, spin-polarised): 33 min on 16 vCPUs (AMD EPYC).", "HSE06 DFPT permittivity and Born charges with their ground state (36 atoms, 20 k-points, further k-points of its own for the field's response, spin-polarised): 14 min on 32 vCPUs (AMD EPYC).", "Together these used 81 vCPU-hours."]}}